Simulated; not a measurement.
{"formula": "Pd5CdSe", "space_group": "P4/mmm", "property": "optical response and colour of a metal", "method": {"name": "r²SCAN", "program": "dft", "known_error": "In our tests on 21 metals, its reflectance near 633 nm missed the measured one by 4 percentage points in the median, but by 19 to 28 in copper, TiN and AuAl₂, and in an earlier test by 38 in VN."}, "notes": ["The spectrum is that of independent particles, without local fields or spin–orbit coupling. The free electrons' damping isn't calculated, but taken as 0.1 eV. The transitions between bands are smeared by 0.1 eV, and their lifetimes, which would smooth peaks and dips, are left out.", "A reflectance is a flat surface's at normal incidence, and the colour is that of its mirror reflection in daylight. They and ε are means over polarisations. The film is free-standing and has that mean ε, and the sunlight is AM1.5G. The sphere is far smaller than the wavelength, and a value for a range is a mean over photon energy.", "The lowest plasmon is taken as the first energy at which ε₁ rises through zero with an ε₂ under 2, or under 5 if that zero is sharp."], "structure": {"cell": {"a": 4.027, "c": 7.075}, "sites": [["Pd", "1a", 0, 0, 0], ["Pd", "4i", 0, 0.5, 0.2834], ["Cd", "1c", 0.5, 0.5, 0], ["Se", "1b", 0, 0, 0.5]], "relaxed_in": "r²SCAN", "starting_structure": "a calculated one from the Materials Project"}, "values": {"unscreened_plasma_energy_of_free_electrons_eV": 3.16, "least_unscreened_plasma_energy_over_polarisations_eV": 3.02, "polarisation_of_plasmon_and_onset": "along c", "lowest_plasmon_eV": null, "interband_onset_eV": null, "reflectance_percent": {"450 nm": 56, "550 nm": 58, "633 nm": 62, "650 nm": 64}, "permittivity_at_633_nm": {"ε1": -7.6, "ε2": 19}, "interband_ε2": {"0.5 eV": 30, "0.75 eV": 45, "1 eV": 67, "1.25 eV": 51, "1.5 eV": 40, "2 eV": 19, "3 eV": 11, "5 eV": 5.0}, "plasmonic_quality_−ε1/ε2_at_633_nm": 0.39, "colour_CIELAB": {"L*": 81, "a*": 1, "b*": 2, "C*": 3}, "sunlight_absorbed_by_an_opaque_piece_percent": 36, "daylight_through_a_10_nm_film_percent": 24, "width_of_hyperbolic_range_eV": 0.0, "absorption_of_a_small_sphere_in_water_um2_per_um3": {"400 to 700 nm": 18, "700 to 1350 nm": 3.3}, "mean_interband_ε2_from_800_to_2500_nm": 49}, "ground_state": {"method": "r²SCAN", "program": "dft", "energy_above_hull_meV_per_atom": 0, "magnetic_order": "none"}, "notes_on_the_results": {"notes": ["The free electrons' plasma energy is 3.16 eV (3.0 across c and 3.4 along c). The plasmon is given for light polarised along c, where the crystal conducts best. That polarisation's ε₁ first rises through zero at 0.42 eV, but with an ε₂ of 30 that is too damped to count as a plasmon. That polarisation has no plasmon up to 24 eV.", "Up to 8 eV, the mean ε₂ of the transitions between bands has local peaks of 67 at 1.0 eV and 4.6 at 6.7 eV. For light polarised along c, the ε₂ of the transitions between bands is already over 1 at 0.3 eV, the lowest energy that is looked at, so no onset is given.", "The absorption of a small sphere of it in water has no strong, clear peak between 0.5 and 5 eV, but rises to 85 μm² per μm³ by 5 eV. The sphere's plasmon needs ε₁ near −3.5 and a small ε₂.", "From 7.24 eV to 7.63 eV, ε₁ is negative for one polarisation and positive for another, and that is the widest of several such stretches. But to count as hyperbolic it has to be larger in size than ε₂ in both, and no such range is 0.05 eV wide. Within that stretch it comes nearest at 7.48 eV, where ε is 0.31 + 3.4i across c and −0.11 + 4.0i along c."]}, "run_times": {"this_property": ["r²SCAN single point with independent-particle optics (7 atoms, 512 k-points, 60 empty bands): 14 min on 4 vCPUs (AMD EPYC)."]}}